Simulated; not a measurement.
{"formula": "CuGaS2", "space_group": "I-42d", "property": "point defect", "of": {"defect": "Co on Cu's site"}, "method": {"name": "HSE06 supercell at one k-point, with the atoms held where r²SCAN left them after a search in PBEsol, and corrected for its size", "program": "VASP 6.6.1, with our DFT code for the band gap and the permittivities, and pydefect 0.10.1 for the correction", "known_error": "Twelve levels of V to Ni in five semiconductors, none an oxide or halide, lay 0.2 eV too near the valence band on average and up to 0.75."}, "notes": ["Charges from +4 to −2 were calculated, in a supercell of 48 atoms whose images lie 9.9 Å apart. There, at one mean-value k-point, away from Γ, VASP relaxed 35 defect structures with PBEsol, and then, with r²SCAN, the best at each charge that the defect held. A relaxation stops, often at its first step in the second functional, once it is predicted to gain under 4 meV more in the first or 8 meV in the second, and that gain is counted. One that runs out of steps may have up to 50 meV left. The size correction (after Kumagai and Oba) uses a static permittivity of 9.5 to 10.2 by axis.", "Where Co has a partly filled d or f shell, its levels are less sure, since its structures and spins are r²SCAN's, and a hybrid too can misplace such a shell.", "Only the nearest neighbours are listed, so longer bonds may be left out.", "The remaining notes are on the crystal's structure and ground state.", "r²SCAN puts Cu's and Ag's filled d levels too high, so such a compound's gap is typically 0.6 to 1.1 eV too narrow, and can close."], "structure": {"cell": {"a": 5.319, "c": 10.511}, "sites": [["Cu", "4a", 0, 0, 0], ["Ga", "4b", 0, 0, 0.5], ["S", "8d", 0.25, 0.25, 0.125]], "relaxed_in": "r²SCAN", "starting_structure": "a measured one from the Crystallography Open Database"}, "values": {"host_band_gap_eV": 2.15, "stable_charges": [1, 0], "transition_levels": [{"charges": "+1/0", "above_valence_band_eV": 1.12, "below_conduction_band_eV": 1.02}]}, "ground_state": {"method": "r²SCAN", "program": "our DFT code", "energy_above_hull_meV_per_atom": 0, "magnetic_order": "none"}, "notes_on_the_results": {"notes": ["VASP then ran HSE06 on three of the defect's structures and on the perfect cell, with the atoms held. Those are the states that were stable in r²SCAN or might become so, and the hybrid hasn't tested any other charge. The valence-band top is the perfect cell's highest level, moved by r²SCAN's step from its k-point to the true top, and the gap of 2.1 eV is HSE06's by our DFT code.", "As the Fermi level rises through the gap, the defect's charge goes from +1 to 0. (+1/0) lies 1.12 eV above the valence-band top and 1.02 eV below the conduction-band bottom. No negative state was found to be stable in the gap.", "Counting from the valence-band top, the study from r²SCAN's energies, in the same gap, has (+1/0) at 1.05 eV.", "At a charge of +1, with three unpaired electrons and 91% of the atoms' spin on one Co, it has 4 S at 2.30 Å, where Cu had 4 S at 2.29 Å. At a charge of 0, with two unpaired electrons and 96% of the atoms' spin on one Co, it has 4 S at 2.26 to 2.31 Å, where Cu had 4 S at 2.29 Å."]}, "run_times": {"this_property": ["Our DFT code, r²SCAN single point (8 atoms, 75 k-points): 6 s on 4 vCPUs (AMD EPYC).", "Our DFT code, HSE06 single point (8 atoms, 5×5×5 k-mesh): 29 s on 16 vCPUs (AMD EPYC).", "Our DFT code, r²SCAN single point with band energies (8 atoms, 147 k-points, bands at 4 k-points): 5 s on 4 vCPUs (AMD EPYC).", "Our DFT code, r²SCAN DFPT Γ-point phonons, permittivity and Born charges with their ground state (8 atoms, 147 k-points, 147-point k-mesh for the density and further k-points of its own for the field's response): 31 s on 16 vCPUs (AMD EPYC).", "pydefect, finite-size charge corrections, 35 runs: 2 to 4 s each on 4 vCPUs, summing to 75 s.", "Its runs, timed or not, include those on the perfect crystal, and the semilocal search for the defect's structures."]}}